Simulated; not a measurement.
{"formula": "CsGd2F7", "space_group": "Cmmm", "property": "magnetic ground state among collinear orders", "method": {"name": "r²SCAN", "program": "dft", "known_error": "On compounds whose moments are Gd's in our tests, it told rightly whether a magnet has a net moment or is an antiferromagnet in 74 of 88, and gave a net moment to 14 of the 68 antiferromagnets. Its competing phases and elements may have used any of our builds. Put on one zero, their energies agreed within 0.13 meV per atom in nine of ten, but about one magnetic run in fifty ended in another state."}, "notes": ["The moments are spins alone, and a site's is that within a sphere whose radius is about 0.4 of its atom's shortest bond.", "The gap of a halide in r²SCAN is typically 25 to 35% too narrow, by our tests."], "caution": "Some of these results are doubtful; see the notes after them.", "structure": {"cell": {"a": 7.139, "b": 11.686, "c": 4.47}, "sites": [["Cs", "2a", 0, 0, 0], ["Gd", "4j", 0, 0.3077, 0.5], ["F", "2c", 0.5, 0, 0.5], ["F", "4i", 0, 0.2949, 0], ["F", "8q", 0.1889, 0.1475, 0.5]], "relaxed_in": "r²SCAN", "starting_structure": "a calculated one, made by putting other elements into a structure from the Materials Project or the Crystallography Open Database and relaxing it with the learned potential PET-OMat"}, "values": {"magnetic_order": "antiferromagnetic", "kind_of_order_is_decided_in_this_method": false, "net_moment_μB_per_formula_unit": 0.0, "site_moments_μB": {"Gd": [6.85, -6.85]}, "list_of_orders": [{"order": "the ground state's order (spins opposed in none of the Gd–Gd pairs at 3.82 Å, all at 4.47 Å and all at 4.50 Å)", "energy_meV_per_magnetic_atom": -0.3}, {"order": "spins opposed in half of the Gd–Gd pairs at 3.82 Å, all at 4.47 Å and all at 4.50 Å", "energy_meV_per_magnetic_atom": -0.3}, {"order": "spins opposed in all of the Gd–Gd pairs at 3.82 Å, all at 4.47 Å and all at 4.50 Å", "energy_meV_per_magnetic_atom": -0.2}, {"order": "spins opposed in none of the Gd–Gd pairs at 3.82 Å, all at 4.47 Å and none at 4.50 Å", "energy_meV_per_magnetic_atom": -0.2}, {"order": "parallel spins", "energy_meV_per_magnetic_atom": 0}]}, "ground_state": {"method": "r²SCAN", "program": "dft", "energy_above_hull_meV_per_atom": 27}, "notes_on_the_results": {"notes": ["By their coarse meshes of k-points, the list's energies can be several meV off.", "The lowest orders that were compared lie within 1 meV per magnetic atom of each other, so in this method the crystal would order only below about 10 K, if at all, unless other pairs of spins couple more strongly.", "The magnetic order is undecided, since the lowest states are too close to rank with confidence. One of them has a net moment of 14.0 μB per formula unit, and the values are for another. Spins are parallel out to 3.82 Å, and opposed in all of the Gd–Gd pairs at 4.47 Å and in all at 4.50 Å. The pairs that F bridges at over 140° are Gd–F–Gd at 4.47 Å (172°) and 4.50 Å (180°), all opposed.", "This is the lowest state found from 12 collinear starts. The list's distances and energies, per Gd, are from rougher runs with fewer k-points, on the structure relaxed from parallel spins. With the full k-points, and relaxed only where that promised a gain, this state lies 0.3 meV per Gd below parallel spins. Relaxing this order promised next to no gain, so its structure is the one to which the parallel start relaxed. The gap depends on the order: in r²SCAN and on the same k-points, another state, with a net moment of 14.0 μB per formula unit, has a gap that is 0.11 eV narrower. The list leaves out further states, from −0.1 up."]}}